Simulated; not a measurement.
{"formula": "CH10AlFN2O6P2", "space_group": "Cmcm", "property": "lattice thermal conductivity", "of": {"temperature_K": 600}, "method": {"name": "the phonons' Boltzmann equation by relaxation times, with three-phonon and isotope scattering, and wave-like tunnelling between branches, on forces from r²SCAN+rVV10", "program": "The DFT code and phono3py 4.13, with our own scripts for the force constants", "known_error": "In our tests near 300 K, some in PBEsol, crystals that were too anharmonic for this method or had imaginary modes came out at 0.3 to 4 times the measured value."}, "notes": ["Hydrogen's zero-point motion is large, and its effect on the force constants is left out. An element's sites are numbered in the order in which the structure lists them.", "Wavevectors q are in the reciprocal axes of the conventional cell.", "The remaining notes are on the crystal's structure and ground state.", "The gap in r²SCAN+rVV10 is typically 20 to 30% too narrow, by our tests."], "caution": "Some of these results are doubtful; see the notes after them.", "values": {"conductivity_W_per_m_K": null}, "structure": {"cell": {"a": 16.613, "b": 7.374, "c": 7}, "sites": [["N", "8g", 0.1782, 0.238, 0.25], ["H", "8f", 0, 0.5167, 0.6261], ["H", "8g", 0.1764, 0.3792, 0.25], ["H", "8g", 0.2373, 0.1919, 0.25], ["H", "16h", 0.1477, 0.1944, 0.1301], ["Al", "4a", 0, 0, 0], ["C", "4c", 0, 0.5726, 0.25], ["P", "8g", 0.0885, 0.7166, 0.25], ["O", "8g", 0.1652, 0.6086, 0.25], ["O", "16h", 0.0807, 0.1639, 0.5701], ["F", "4c", 0, 0.0935, 0.25]], "relaxed_in": "r²SCAN+rVV10", "starting_structure": "a measured one from the Crystallography Open Database"}, "ground_state": {"method": "r²SCAN+rVV10", "program": "dft", "energy_above_hull_meV_per_atom": 0, "magnetic_order": "none"}, "notes_on_the_results": {"notes": ["The conductivity isn't settled, since the fitted force constants give imaginary phonons, among them one of 10i cm⁻¹ at the zone-boundary point q = (1, 0, 0) (in the Brillouin zone of Cmcm), with 42% of its kinetic energy on O (25% on O1 and 17% on O2), 27% on P and 16% on N, so the crystal may be unstable at 0 K in this method, though the error from the fit or the k-points can be as large in a soft mode.", "With the imaginary modes simply left out, phono3py gives 2.2 W/(m K) at 600 K, as a mean over directions, with principal values from 1.1 to 3.8. That is by relaxation times and tunnelling, and without four-phonon scattering. It may be far off, and counts as no value. In our test in DFT, five real crystals with modes of up to 110i cm⁻¹ came out at 0.3 to 1.9 times their measured conductivities.", "In its harmonic spectrum, by frozen waves, a mode at Γ or on the zone's boundary is too soft, beside the calculation's noise, to be sure of its frequency or that it's real."]}, "run_times": {"this_property": ["Drawing of randomly displaced supercells: 4 s on 4 vCPUs (AMD EPYC).", "r²SCAN+rVV10 single point, 40 runs: from 9 s (184 atoms, 2 k-points) to 33 s (230 atoms, 6 k-points) on 16 vCPUs (AMD EPYC), summing to 11 min.", "r²SCAN DFPT permittivity and Born charges with their ground state (46 atoms, 24 k-points, further k-points of its own for the field's response): 17 s on 16 vCPUs (AMD EPYC).", "phono3py, harmonic phonons, after a fit of force constants to given forces (46 atoms, 90 q-points): 3.9 min on 16 vCPUs (AMD EPYC).", "phono3py, phonon Boltzmann transport by relaxation times with three-phonon scattering, after a fit of force constants to given forces (46 atoms, 90 q-points): 7.5 min on 16 vCPUs (AMD EPYC).", "Together these used 6.2 vCPU-hours."]}}